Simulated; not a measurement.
{"formula": "Er", "space_group": "P6_3/mmc", "property": "the elastic constants, and the bulk, shear and Young's moduli", "method": {"name": "small strains, starting from the crystal as relaxed in vdW-DF3-opt2", "program": "VASP 6.6.1", "run_in": "vdW-DF3-opt2", "as_run": ["VASP strained the relaxed crystal, in vdW-DF3-opt2."], "in_general": "The cell is strained slightly along each independent direction, its atoms are relaxed, and the elastic constants are read from the stresses, in the ground state's own method and magnetic order. The moduli are Hill's means for a dense polycrystal at 0 K. They say how a perfect crystal gives at first, and nothing of when it yields or breaks. Our DFT code, VASP or ABINIT gives the forces and stresses, and our own scripts fit the constants to them. Outside our DFT code they also relax the atoms, and they correct VASP's stress for its cutoff.", "caveats": ["Our PAW files hold the 4f electrons of Er in the core, as those of a trivalent ion, so its 4f moments and levels are left out unless a method treats that shell by name."]}, "notes": ["VASP strained the relaxed crystal, in vdW-DF3-opt2."], "values": {"bulk_modulus_in_GPa": 47, "shear_modulus_in_GPa": 30, "Young's_modulus_in_GPa": 74}, "structure": {"cell": {"a": 3.527, "c": 5.472}, "sites": [["Er", "2c", "1/3", "2/3", 0.25]], "relaxed_in": "vdW-DF3-opt2", "starting_structure": "a measured one from the Crystallography Open Database"}, "notes_on_the_results": {"notes": ["Elastic constants in GPa (atoms relaxed under strains of about 2%, x along a and y in the plane of a and b): C₁₁ = 84.0, C₁₂ = 24.7, C₁₃ = 26.7, C₃₃ = 95.4, C₄₄ = 29.3.", "A polycrystal, by Hill's mean: bulk modulus 46.5 GPa, shear modulus 30.0 GPa, Young's modulus 74.1 GPa, Poisson's ratio 0.23."]}, "run_times": {"this_calculation": ["The learned potential PET-OMat, finite-difference Hessian to precondition DFT's relaxation, 4 runs (2 atoms): 1 to 10 s each on 4 vCPUs (Intel Xeon), summing to 22 s.", "VASP, vdW-DF3-opt2 relaxation in a fixed cell for the elastic constants, 4 runs (2 atoms, 7,935 k-points): from 76 s (1 step) to 14 min (3 steps) on 16 vCPUs, summing to 24 min.", "Together these used 6.3 vCPU-hours."]}}